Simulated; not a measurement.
{"formula": "TiCrNi6", "space_group": "P-6m2", "property": "magnetocrystalline anisotropy and orbital moments", "method": {"name": "r²SCAN with spin–orbit coupling, in the projected form, by second variation, summed by tetrahedra", "program": "dft", "known_error": "On 20 ferromagnetic metals in our tests, given their measured structures and orders, it had the measured easy direction for 16 and the anisotropy constant within a factor of two for 10, but another order can reverse its sign. r²SCAN has no unique form for spins that can tilt. On 60 random magnets with small cells, in the DFT code but with smearing, older PAW data and coarser k-meshes, the spin–orbit part in its multicollinear form, which we trust less, differed from the projected form's by a median of 21%, and had the other sign for 6. In the projected form, second variation came within 10% of self-consistent runs for 56 of the 58 of those that had both."}, "notes": ["In the calculated order, spins are opposed in all of the Cr–Cr pairs at 4.09 Å and in none at 5.02 Å. The real crystal's pattern can be another.", "The anisotropy is for 0 K, and includes the dipolar energy. We haven't tested the orbital moments against measurements.", "The remaining notes are on the crystal's structure and ground state.", "r²SCAN puts the magnetic metals Cr, Fe and Co too low in energy beside many of their compounds, so one that has been made can seem unstable, most of all where that element is among its competing phases.", "r²SCAN can give a metal moments that are too large, or that the real one lacks, and can choose the wrong order."], "structure": {"cell": {"a": 5.024, "c": 4.091}, "sites": [["Ti", "1a", 0, 0, 0], ["Cr", "1d", "1/3", "2/3", 0.5], ["Ni", "3j", 0.5008, 0.4992, 0], ["Ni", "3k", 0.8287, 0.1713, 0.5]], "relaxed_in": "r²SCAN", "starting_structure": "a calculated one, made by putting other elements into a structure from the Materials Project or the Crystallography Open Database and relaxing it with the learned potential PET-OMat"}, "values": {"anisotropy_constant_MJ_per_m3": 0.28, "anisotropy_energy_meV_per_magnetic_atom": 0.16, "easy_axis": "c", "direction_is_clear_of_the_k_point_error": true, "orbital_moments_μB": {"spins along c": {"Cr": 0.011}, "spins along a": {"Cr": 0.007}}}, "ground_state": {"method": "r²SCAN", "program": "dft", "energy_above_hull_meV_per_atom": 34, "magnetic_order": "antiferromagnetic"}, "notes_on_the_results": {"notes": ["Spin–orbit coupling is added to the collinear state by second variation. In r²SCAN the spin moments within atomic spheres are Cr ±2.53 μB.", "The easy axis is c. Spins at right angles to it, along a, cost 0.156 meV per magnetic atom more, so K = 0.279 MJ/m³, to within about 0.093 from the k-points and how they are summed.", "In meV per magnetic atom, the energy along a less that along c is made of +0.081 from spin–orbit coupling in second variation with smearing, +0.104 from removing the smearing and −0.029 from the dipolar fields between the atoms (without a sample's shape). Half the change in each element's spin–orbit energy is Ti −0.002, Cr −0.093, Ni +0.169. That splits what two elements cause together equally between them, and would add up to the first part if second order were exact. The shares leave out what removing the smearing adds, so they are at best a rough guide to which element causes the anisotropy.", "Orbital moments are means over a site's atoms, projected on orthogonalised (Löwdin) atomic orbitals, in second variation, and positive where parallel to the atom's spin.", "The dipolar part is summed over the spin density of the run without spin–orbit coupling. It leaves out each atom's field on itself, taking an atom to be all the points that lie nearest to it.", "In its projected form, r²SCAN sees the spin density only along the direction that is being tested, so a tilt of the spins away from that direction has no exchange field.", "The finest k-mesh has 8,640 points. The directions' energies are summed on it by tetrahedra, which have no smearing but converge more slowly with the k-mesh. The density, the spin and orbital moments and the elements' shares have a Gaussian smearing of 0.1 eV. The PAW data and the cutoff, of 528 eV, are the defaults of the DFT code."]}, "run_times": {"this_property": ["r²SCAN single point (16 atoms, 320 k-points, spin-polarised): 57 s on 8 vCPUs (Intel Xeon).", "NumPy and SciPy, dipolar sum over the spin density: 8 s on 8 vCPUs (Intel Xeon).", "r²SCAN single point with force-theorem magnetic anisotropy, continued from the converged state, 2 runs (16 atoms, 320 k-points, spin-polarised): 12 min (2,560-point k-mesh for the non-self-consistent bands) and 33 min (8,640-point k-mesh for the non-self-consistent bands) on 8 vCPUs (Intel Xeon).", "Together these used 6.2 vCPU-hours."]}}